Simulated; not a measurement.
{"formula": "Sr2NiPdO5", "space_group": "Cmc2_1", "property": "Bader charges", "method": {"name": "r²SCAN+U (U = 2.4 eV on Ni), with Bader's analysis of the density", "program": "our DFT code", "known_error": "In our tests on over 100 crystals, our DFT code's and VASP's mean charges of an element differed by 0.01 e in the median, and by about 0.3 e at most, in perchlorates, where our DFT code's match a calculation with all the electrons."}, "notes": ["Sites are numbered by element in the order of the structure's list, and are given only where an element's atoms differ by 0.05 e or more.", "A Bader charge is not an oxidation state: in a salt it's usually smaller, and in an alloy it also counts how the atoms share the space.", "Our own script averages the atoms' charges, and gives any maximum of the density on a bond between two like atoms of a non-metal or metalloid to those atoms.", "The remaining notes are on the crystal's structure and ground state.", "In our tests on oxides of divalent Mn or Ni, the gap in r²SCAN with a U was mostly too narrow, by up to 1.8 eV.", "r²SCAN+U can choose the wrong magnetic order, or give one to a crystal that really has none."], "values": {"mean_charges_e": {"Sr": 1.59, "Ni": 1.22, "Pd": 1.38, "O": -1.15}, "charges_of_unlike_sites_e": {"O1": -1.14, "O2": -1.03, "O3": -0.98, "O4": -1.23, "O5": -1.38}, "mean_basin_volumes_Å3": {"Sr": 15.8, "Ni": 10.8, "Pd": 11.8, "O": 13.1}}, "structure": {"cell": {"a": 3.249, "b": 13.791, "c": 10.681}, "sites": [["Sr", "4a", 0, 0.0905, 0], ["Sr", "4a", 0, 0.1349, 0.3591], ["Ni", "4a", 0, 0.4519, 0.2134], ["Pd", "4a", 0, 0.2186, 0.6349], ["O", "4a", 0, 0.0733, 0.6068], ["O", "4a", 0, 0.2697, 0.0152], ["O", "4a", 0, 0.3045, 0.2504], ["O", "4a", 0, 0.3644, 0.6715], ["O", "4a", 0, 0.4997, 0.3775]], "relaxed_in": "r²SCAN+U (U = 2.4 eV on Ni)", "starting_structure": "a calculated one from the Alexandria database"}, "ground_state": {"method": "r²SCAN+U", "program": "our DFT code", "energy_above_hull_meV_per_atom": 104, "magnetic_order": "antiferromagnetic"}, "run_times": {"this_property": ["Our DFT code, r²SCAN+U single point with Bader charges (36 atoms, 96 k-points, spin-polarised): 3.4 min on 16 vCPUs (AMD EPYC)."]}}